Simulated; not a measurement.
{"formula": "Fe3(PO4)2", "space_group": "P2_1/c", "property": "a calculation that gave no result", "of": {"calculation": "magnetocrystalline anisotropy", "settings": {"functional": "r2SCAN", "self-consistent": false}}, "method": {"name": "magnetocrystalline anisotropy, for the crystal as relaxed in r²SCAN+U (U = 2.5 eV on Fe)", "program": "dft"}, "notes": ["The remaining notes are on the crystal's structure and ground state.", "A real form can lie above another if it is made at high pressure or temperature. DFT can also misrank two forms, as r²SCAN puts rutile above anatase, and hcp Co above bcc.", "In our tests on oxides, the gap in r²SCAN with a U missed measured ones by 0.5 eV on average, and was about as often too wide as too narrow.", "r²SCAN+U can choose the wrong magnetic order, or give one to a crystal that really has none."], "caution": "The crystal's structure or ground state is in some doubt; see the notes after the results.", "structure": {"cell": {"a": 8.893, "b": 11.179, "c": 6.181, "beta": 99.75}, "sites": [["Fe", "4e", 0.0717, 0.1169, 0.1283], ["Fe", "4e", 0.2749, 0.0859, 0.6677], ["Fe", "4e", 0.3621, 0.6931, 0.6179], ["P", "4e", 0.0939, 0.6348, 0.891], ["P", "4e", 0.3966, 0.0877, 0.1946], ["O", "4e", 0.0561, 0.2057, 0.6079], ["O", "4e", 0.0746, 0.5617, 0.6746], ["O", "4e", 0.1317, 0.5607, 0.0982], ["O", "4e", 0.2254, 0.7235, 0.8739], ["O", "4e", 0.2747, 0.0878, 0.9832], ["O", "4e", 0.3023, 0.126, 0.3704], ["O", "4e", 0.4663, 0.5385, 0.7378], ["O", "4e", 0.479, 0.6791, 0.3257]], "relaxed_in": "r²SCAN+U (U = 2.5 eV on Fe)", "starting_structure": "a measured one from the Crystallography Open Database"}, "ground_state": {"method": "r²SCAN+U", "program": "dft", "energy_above_hull_meV_per_atom": 15, "magnetic_order": "ferrimagnetic"}, "notes_on_the_results": {"notes": ["The anisotropy is not settled, since the spins' response to spin–orbit coupling comes out unstable. An unstable response may be the method's fault, or the calculated collinear order may be no minimum.", "The remaining notes are on the crystal's structure and ground state.", "The crystal lies 15 meV per atom above another structure of this formula, a measured one (COD 9017503) in space group P2_1/c too but with its atoms arranged differently.", "Its opposed Fe moments are equal, as in an antiferromagnet, and it counts as ferrimagnetic only because no symmetry relates their sites."]}, "run_times": {"this_calculation": ["r²SCAN single point with force-theorem magnetic anisotropy, stopped by an error, 3 runs (52 atoms, 20 k-points, spin-polarised): 3.0 to 13 min each on 16 vCPUs (AMD EPYC), summing to 19 min."]}}